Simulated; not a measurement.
{"formula": "Be2SeS", "space_group": "I-42d", "property": "spin–orbit splittings at the band edges", "method": {"name": "r²SCAN with spin–orbit coupling", "program": "dft", "known_error": "In our tests on 11 semiconductors with no atom heavier than tellurium, r²SCAN's split-off energies were typically 5% under the measured ones (in Carrier and Wei, arXiv:cond-mat/0403409), while its gaps are usually too narrow, and its spin splittings have had only one test against measurement (Sakano et al., arXiv:1205.3005)."}, "notes": ["The bands, and so the gap, were made self-consistent with spin–orbit coupling, with no atom moved.", "The remaining notes are on the crystal's structure and ground state.", "The gap in r²SCAN is typically 20 to 30% too narrow, by our tests."], "values": {"r²SCAN_gap_without_the_coupling_eV": 3.27, "r²SCAN_gap_with_the_coupling_eV": 3.19, "valence_top_at": "Γ", "conduction_bottom_at": "Γ", "valence_split_off_energy_eV": 0.28, "valence_spin_splitting_meV": 0, "valence_spin_splitting_coefficient_α_eV_Å": "under 0.05", "conduction_spin_splitting_meV": 0, "conduction_spin_splitting_coefficient_α_eV_Å": "under 0.05"}, "structure": {"cell": {"a": 5.015, "c": 10.023}, "sites": [["Be", "8d", 0.268, 0.25, 0.125], ["Se", "4a", 0, 0, 0], ["S", "4b", 0, 0, 0.5]], "relaxed_in": "r²SCAN", "starting_structure": "a calculated one from the Alexandria database"}, "ground_state": {"method": "r²SCAN", "program": "dft", "energy_above_hull_meV_per_atom": 10, "magnetic_order": "none"}, "notes_on_the_results": {"notes": ["Without the coupling, the valence edge at Γ has three levels within 46 meV. With it, the second pair of levels there lies 35 meV lower than the first, and the third 297 meV lower. That fits one threefold level which the crystal field has split, with a split-off energy of 277 meV, though the levels' orbitals weren't examined.", "Without the coupling, the conduction edge isn't a threefold level that lies clear of the other bands, so it gets no split-off energy.", "Spins at the valence edge: the band's two branches lie within 1 meV of each other. Near Γ they have no splitting that is linear in k, or one with a coefficient under 0.05 eV Å.", "Spins at the conduction edge: the band's two branches lie within 1 meV of each other. Near Γ they have no splitting that is linear in k, or one with a coefficient under 0.05 eV Å."]}, "run_times": {"this_property": ["r²SCAN+SOC single point with band energies (8 atoms, 75 k-points, with a search for the band edges): 31 s on 16 vCPUs (AMD EPYC)."]}}